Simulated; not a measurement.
{"formula": "GaTe", "space_group": "C2/m", "property": "permittivity and refractive index", "units": {}, "notes": ["The starting structure is a measured one from the Crystallography Open Database, with 12 atoms in the primitive cell.", "A method without structure_from relaxed the crystal itself. Its time sums all of its runs on this crystal, with any search of magnetic orders. A method with structure_from starts from that ground state, whose runs its time leaves out, and so does one with relaxed_again_from, which then relaxes the crystal by its own method. Runs on elements and free atoms, which many crystals share, are mostly left out too. Machines differ, so like runs' times can differ severalfold. K-points are counted before symmetry."], "notes_on_several_methods": [{"methods": ["B3LYP", "PBE0", "r²SCAN0", "r²SCANh"], "note": "The force constants come from a coarser k-mesh than usual, and are corrected by the change that r²SCAN shows between the two."}], "caution": "Some of these results are doubtful; see the notes after them.", "calculated": {"GGAs": [{"method": "BLYP", "program": "dft", "structure_from": "BLYP", "calculation": "the dielectric response", "qualified_as": {"refractive index": "of the electrons alone, at long wavelengths", "birefringence": "of the electrons alone, at long wavelengths; in size"}, "caution": "Some of these results are doubtful; see the notes after them.", "values": {"static permittivity": 6.76, "electronic permittivity": 4.93, "refractive index": 2.22, "birefringence": 1.09}, "details": {"static permittivity": "a mean over directions, with 2.89 along a, 8.81 across it in the plane of a and b, and 8.59 normal to that of the calculated C2/m cell", "electronic permittivity": "a mean over directions, with 2.54 along a, 6.39 across it in the plane of a and b, and 5.87 normal to that of the calculated C2/m cell", "refractive index": "a mean over directions, with 1.6 along a, 2.53 across it in the plane of a and b, and 2.42 normal to that of the calculated C2/m cell"}, "vCPU_hours": 12, "longest_run": "BLYP DFPT Γ-point phonons, permittivity and Born charges with their ground state (12 atoms, 40 k-points, 384-point k-mesh for the field's response in a reduced basis): 44 min on 16 vCPUs (Intel Xeon)", "notes_on_the_results": {"notes": ["In BLYP, whose gaps are usually too narrow, the least direct gap is only 1.28 eV, so the index and the figures that follow from it may be too large."]}}, {"method": "PBE", "program": "dft", "structure_from": "PBE", "calculation": "the dielectric response", "qualified_as": {"refractive index": "of the electrons alone, at long wavelengths", "birefringence": "of the electrons alone, at long wavelengths; in size"}, "caution": "Some of these results are doubtful; see the notes after them.", "values": {"static permittivity": 10.3, "electronic permittivity": 8.07, "refractive index": 2.84, "birefringence": 0.718}, "details": {"static permittivity": "a mean over directions, with 7.35 along a, 12.4 across it in the plane of a and b, and 11.1 normal to that of the calculated C2/m cell", "electronic permittivity": "a mean over directions, with 6.44 along a, 9.42 across it in the plane of a and b, and 8.35 normal to that of the calculated C2/m cell", "refractive index": "a mean over directions, with 2.54 along a, 3.07 across it in the plane of a and b, and 2.89 normal to that of the calculated C2/m cell"}, "vCPU_hours": 5.9, "longest_run": "PBE DFPT Γ-point phonons, permittivity and Born charges with their ground state (12 atoms, 60 k-points, 336-point k-mesh for the field's response in a reduced basis): 22 min on 16 vCPUs (Intel Xeon)", "notes_on_the_results": {"notes": ["In PBE, whose gaps are usually too narrow, the least direct gap is only 1.28 eV, so the index and the figures that follow from it may be too large."]}}, {"method": "PBEsol", "program": "dft", "structure_from": "PBEsol", "calculation": "the dielectric response", "qualified_as": {"refractive index": "of the electrons alone, at long wavelengths", "birefringence": "of the electrons alone, at long wavelengths; in size"}, "caution": "Some of these results are doubtful; see the notes after them.", "values": {"static permittivity": 12.9, "electronic permittivity": 10.6, "refractive index": 3.26, "birefringence": 0.27}, "details": {"static permittivity": "a mean over directions, with 11.3 along a, 14.1 across it in the plane of a and b, and 13.3 normal to that of the calculated C2/m cell", "electronic permittivity": "a mean over directions, with 10.1 along a, 11.1 across it in the plane of a and b, and 10.7 normal to that of the calculated C2/m cell", "refractive index": "a mean over directions, with 3.18 along a, 3.33 across it in the plane of a and b, and 3.26 normal to that of the calculated C2/m cell"}, "vCPU_hours": 9.7, "longest_run": "PBEsol DFPT Γ-point phonons, permittivity and Born charges with their ground state (12 atoms, 60 k-points, 336-point k-mesh for the field's response in a reduced basis): 18 min on 16 vCPUs (Intel Xeon)", "notes_on_the_results": {"notes": ["In PBEsol, whose gaps are usually too narrow, the least direct gap is only 0.89 eV, so the index and the figures that follow from it may be too large."]}}, {"method": "revPBE", "program": "dft", "structure_from": "revPBE", "calculation": "the dielectric response", "qualified_as": {"refractive index": "of the electrons alone, at long wavelengths", "birefringence": "of the electrons alone, at long wavelengths; in size"}, "caution": "Some of these results are doubtful; see the notes after them.", "values": {"static permittivity": 7.59, "electronic permittivity": 5.74, "refractive index": 2.4, "birefringence": 1.08}, "details": {"static permittivity": "a mean over directions, with 3.92 along a, 9.93 across it in the plane of a and b, and 8.92 normal to that of the calculated C2/m cell", "electronic permittivity": "a mean over directions, with 3.42 along a, 7.41 across it in the plane of a and b, and 6.39 normal to that of the calculated C2/m cell", "refractive index": "a mean over directions, with 1.85 along a, 2.72 across it in the plane of a and b, and 2.53 normal to that of the calculated C2/m cell"}, "vCPU_hours": 12, "longest_run": "revPBE DFPT Γ-point phonons, permittivity and Born charges with their ground state (12 atoms, 48 k-points, 600-point k-mesh for the field's response in a reduced basis): 44 min on 16 vCPUs (Intel Xeon)", "notes_on_the_results": {"notes": ["In revPBE, whose gaps are usually too narrow, the least direct gap is only 1.48 eV, so the index and the figures that follow from it may be too large."]}}, {"method": "RPBE", "program": "dft", "structure_from": "RPBE", "calculation": "the dielectric response", "qualified_as": {"refractive index": "of the electrons alone, at long wavelengths", "birefringence": "of the electrons alone, at long wavelengths; in size"}, "caution": "Some of these results are doubtful; see the notes after them.", "values": {"static permittivity": 8.26, "electronic permittivity": 6.2, "refractive index": 2.49, "birefringence": 1.01}, "details": {"static permittivity": "a mean over directions, with 4.65 along a, 10.6 across it in the plane of a and b, and 9.55 normal to that of the calculated C2/m cell", "electronic permittivity": "a mean over directions, with 4.01 along a, 7.79 across it in the plane of a and b, and 6.8 normal to that of the calculated C2/m cell", "refractive index": "a mean over directions, with 2 along a, 2.79 across it in the plane of a and b, and 2.61 normal to that of the calculated C2/m cell"}, "vCPU_hours": 3.5, "longest_run": "RPBE DFPT Γ-point phonons, permittivity and Born charges with their ground state (12 atoms, 60 k-points, 160-point k-mesh for the field's response in a reduced basis): 13 min on 16 vCPUs (Intel Xeon)", "notes_on_the_results": {"notes": ["In RPBE, whose gaps are usually too narrow, the least direct gap is only 1.46 eV, so the index and the figures that follow from it may be too large."]}}], "GGAs with dispersion forces": [{"method": "PBE+D3", "program": "dft", "structure_from": "PBE+D3", "calculation": "the dielectric response", "qualified_as": {"refractive index": "of the electrons alone, at long wavelengths", "birefringence": "of the electrons alone, at long wavelengths; in size"}, "caution": "Some of these results are doubtful; see the notes after them.", "values": {"static permittivity": 13.8, "electronic permittivity": 11.3, "refractive index": 3.37, "birefringence": 0.187}, "details": {"static permittivity": "a mean over directions, with 12.4 along a, 14.7 across it in the plane of a and b, and 14.2 normal to that of the calculated C2/m cell", "electronic permittivity": "a mean over directions, with 11.1 along a, 11.5 across it in the plane of a and b, and 11.4 normal to that of the calculated C2/m cell", "refractive index": "a mean over directions, with 3.33 along a, 3.39 across it in the plane of a and b, and 3.37 normal to that of the calculated C2/m cell"}, "vCPU_hours": 8.6, "longest_run": "PBE+D3 DFPT permittivity and Born charges with their ground state (12 atoms, 288 k-points, 2,880-point k-mesh for the field's response in a reduced basis): 12 min on 32 vCPUs (AMD EPYC)", "notes_on_the_results": {"notes": ["In PBE+D3, whose gaps are usually too narrow, the least direct gap is only 0.80 eV, so the index and the figures that follow from it may be too large."]}}, {"method": "revPBE+D3", "program": "dft", "structure_from": "revPBE+D3", "calculation": "the dielectric response", "qualified_as": {"refractive index": "of the electrons alone, at long wavelengths", "birefringence": "of the electrons alone, at long wavelengths; in size"}, "caution": "Some of these results are doubtful; see the notes after them.", "values": {"static permittivity": 14.3, "electronic permittivity": 11.9, "refractive index": 3.45, "birefringence": 0.12}, "details": {"static permittivity": "a mean over directions, with 13.3 along a, 15 across it in the plane of a and b, and 14.8 normal to that of the calculated C2/m cell", "electronic permittivity": "a mean over directions, with 11.9 along a, 11.8 across it in the plane of a and b, and 12 normal to that of the calculated C2/m cell", "refractive index": "a mean over directions, with 3.44 along a, 3.44 across it in the plane of a and b, and 3.46 normal to that of the calculated C2/m cell"}, "vCPU_hours": 2.7, "longest_run": "revPBE+D3 DFPT Γ-point phonons, permittivity and Born charges with their ground state (12 atoms, 81 k-points, 576-point k-mesh for the field's response in a reduced basis): 10 min on 16 vCPUs (Intel Xeon)", "notes_on_the_results": {"notes": ["In revPBE+D3, whose gaps are usually too narrow, the least direct gap is only 0.84 eV, so the index and the figures that follow from it may be too large."]}}], "meta-GGAs": [{"method": "r²SCAN", "program": "dft", "structure_from": "r²SCAN+rVV10", "calculation": "the dielectric response", "qualified_as": {"refractive index": "of the electrons alone, at long wavelengths", "birefringence": "of the electrons alone, at long wavelengths; in size"}, "caution": "Some of these results are doubtful; see the notes after them.", "values": {"electronic permittivity": 8.66, "refractive index": 2.94, "birefringence": 0.359}, "details": {"electronic permittivity": "a mean over directions, with 7.83 along a, 9.39 across it in the plane of a and b, and 8.76 normal to that of the calculated C2/m cell", "refractive index": "a mean over directions, with 2.8 along a, 3.06 across it in the plane of a and b, and 2.96 normal to that of the calculated C2/m cell"}, "vCPU_hours": 5.6, "longest_run": "r²SCAN DFPT permittivity and Born charges with their ground state (12 atoms, 60 k-points, 576-point k-mesh for the field's response in a reduced basis): 11 min on 16 vCPUs (Intel Xeon)", "time_is_shared_with": ["r²SCAN+rVV10"], "notes_on_the_results": {"notes": ["In r²SCAN, whose gaps are usually too narrow, the least direct gap is only 1.33 eV, so the index and the figures that follow from it may be too large."]}}, {"method": "r²SCAN", "program": "dft", "structure_from": "r²SCAN", "calculation": "the dielectric response", "qualified_as": {"refractive index": "of the electrons alone, at long wavelengths", "birefringence": "of the electrons alone, at long wavelengths; in size"}, "values": {"static permittivity": 9.82, "electronic permittivity": 7.82, "refractive index": 2.8, "birefringence": 0.53}, "details": {"static permittivity": "a mean over directions, with 7.46 along a, 11.7 across it in the plane of a and b, and 10.3 normal to that of the calculated C2/m cell", "electronic permittivity": "a mean over directions, with 6.64 along a, 8.85 across it in the plane of a and b, and 7.96 normal to that of the calculated C2/m cell", "refractive index": "a mean over directions, with 2.58 along a, 2.98 across it in the plane of a and b, and 2.82 normal to that of the calculated C2/m cell"}, "vCPU_hours": 11, "longest_run": "r²SCAN DFPT Γ-point phonons, permittivity and Born charges with their ground state (12 atoms, 60 k-points, 648-point k-mesh for the field's response in a reduced basis): 42 min on 16 vCPUs (AMD EPYC)"}, {"method": "r²SCAN", "program": "dft", "structure_from": "r²SCAN+D4", "calculation": "the dielectric response", "qualified_as": {"refractive index": "of the electrons alone, at long wavelengths", "birefringence": "of the electrons alone, at long wavelengths; in size"}, "caution": "Some of these results are doubtful; see the notes after them.", "values": {"electronic permittivity": 8.48, "refractive index": 2.91, "birefringence": 0.392}, "details": {"electronic permittivity": "a mean over directions, with 7.59 along a, 9.27 across it in the plane of a and b, and 8.58 normal to that of the calculated C2/m cell", "refractive index": "a mean over directions, with 2.75 along a, 3.05 across it in the plane of a and b, and 2.93 normal to that of the calculated C2/m cell"}, "vCPU_hours": 10, "longest_run": "r²SCAN DFPT permittivity and Born charges with their ground state (12 atoms, 60 k-points, 576-point k-mesh for the field's response in a reduced basis): 30 min on 16 vCPUs (Intel Xeon)", "time_is_shared_with": ["r²SCAN+D4"], "notes_on_the_results": {"notes": ["In r²SCAN, whose gaps are usually too narrow, the least direct gap is only 1.38 eV, so the index and the figures that follow from it may be too large."]}}, {"method": "r²SCAN+D3", "program": "dft", "structure_from": "r²SCAN+D3", "calculation": "the dielectric response", "qualified_as": {"refractive index": "of the electrons alone, at long wavelengths", "birefringence": "of the electrons alone, at long wavelengths; in size"}, "caution": "Some of these results are doubtful; see the notes after them.", "values": {"static permittivity": 10.6, "electronic permittivity": 8.58, "refractive index": 2.93, "birefringence": 0.372}, "details": {"static permittivity": "a mean over directions, with 8.65 along a, 12.2 across it in the plane of a and b, and 11 normal to that of the calculated C2/m cell", "electronic permittivity": "a mean over directions, with 7.73 along a, 9.34 across it in the plane of a and b, and 8.68 normal to that of the calculated C2/m cell", "refractive index": "a mean over directions, with 2.78 along a, 3.06 across it in the plane of a and b, and 2.95 normal to that of the calculated C2/m cell"}, "vCPU_hours": 7.9, "longest_run": "r²SCAN+D3 DFPT Γ-point phonons, permittivity and Born charges with their ground state (12 atoms, 60 k-points, 576-point k-mesh for the field's response in a reduced basis): 30 min on 16 vCPUs (Intel Xeon)", "notes_on_the_results": {"notes": ["In r²SCAN+D3, whose gaps are usually too narrow, the least direct gap is only 1.37 eV, so the index and the figures that follow from it may be too large."]}}, {"method": "r²SCAN+D4", "program": "dft", "structure_from": "r²SCAN+D4", "calculation": "the dielectric response", "caution": "Some of these results are doubtful; see the notes after them.", "values": {"static permittivity": 10.5}, "details": {"static permittivity": "a mean over directions, with 8.5 along a, 12.1 across it in the plane of a and b, and 10.9 normal to that of the calculated C2/m cell"}, "vCPU_hours": 10, "longest_run": "r²SCAN DFPT permittivity and Born charges with their ground state (12 atoms, 60 k-points, 576-point k-mesh for the field's response in a reduced basis): 30 min on 16 vCPUs (Intel Xeon)", "time_is_shared_with": ["r²SCAN"], "notes_on_the_results": {"notes": ["In r²SCAN, whose gaps are usually too narrow, the least direct gap is only 1.38 eV, so the index and the figures that follow from it may be too large."]}}, {"method": "r²SCAN+rVV10", "program": "dft", "structure_from": "r²SCAN+rVV10", "calculation": "the dielectric response", "caution": "Some of these results are doubtful; see the notes after them.", "values": {"static permittivity": 10.7}, "details": {"static permittivity": "a mean over directions, with 8.78 along a, 12.2 across it in the plane of a and b, and 11.1 normal to that of the calculated C2/m cell"}, "vCPU_hours": 5.6, "longest_run": "r²SCAN DFPT permittivity and Born charges with their ground state (12 atoms, 60 k-points, 576-point k-mesh for the field's response in a reduced basis): 11 min on 16 vCPUs (Intel Xeon)", "time_is_shared_with": ["r²SCAN"], "notes_on_the_results": {"notes": ["In r²SCAN, whose gaps are usually too narrow, the least direct gap is only 1.33 eV, so the index and the figures that follow from it may be too large."]}}], "hybrid functionals": [{"method": "B3LYP", "program": "dft", "structure_from": "B3LYP", "calculation": "the dielectric response", "qualified_as": {"refractive index": "of the electrons alone, at long wavelengths", "birefringence": "of the electrons alone, at long wavelengths; in size"}, "caution": "Some of these results are doubtful; see the notes after them.", "values": {"static permittivity": 6.75, "electronic permittivity": 4.97, "refractive index": 2.23, "birefringence": 0.952}, "details": {"static permittivity": "a mean over directions, with 3.45 along a, 8.83 across it in the plane of a and b, and 7.96 normal to that of the calculated C2/m cell", "electronic permittivity": "a mean over directions, with 3.01 along a, 6.33 across it in the plane of a and b, and 5.56 normal to that of the calculated C2/m cell", "refractive index": "a mean over directions, with 1.74 along a, 2.52 across it in the plane of a and b, and 2.36 normal to that of the calculated C2/m cell"}, "vCPU_hours": 35, "longest_run": "B3LYP DFPT Γ-point phonons with their ground state (12 atoms, 12 k-points): 34 min on 32 vCPUs (AMD EPYC)"}, {"method": "PBE0", "program": "dft", "structure_from": "PBE0", "calculation": "the dielectric response", "qualified_as": {"refractive index": "of the electrons alone, at long wavelengths", "birefringence": "of the electrons alone, at long wavelengths; in size"}, "caution": "Some of these results are doubtful; see the notes after them.", "values": {"static permittivity": 8.89, "electronic permittivity": 6.96, "refractive index": 2.64, "birefringence": 0.62}, "details": {"static permittivity": "a mean over directions, with 6.37 along a, 10.9 across it in the plane of a and b, and 9.41 normal to that of the calculated C2/m cell", "electronic permittivity": "a mean over directions, with 5.63 along a, 8.13 across it in the plane of a and b, and 7.13 normal to that of the calculated C2/m cell", "refractive index": "a mean over directions, with 2.37 along a, 2.85 across it in the plane of a and b, and 2.67 normal to that of the calculated C2/m cell"}, "vCPU_hours": 305, "longest_run": "PBE0 DFPT permittivity and Born charges with their ground state (12 atoms, 60 k-points): 8.2 h on 32 vCPUs (AMD EPYC)"}, {"method": "r²SCAN+rVV10 with independent particles and HSE06's gap", "program": "dft", "structure_from": "r²SCAN+rVV10", "calculation": "an absorption spectrum", "qualified_as": {"electronic permittivity": "a mean over directions", "refractive index": "at long wavelengths; a mean over directions", "birefringence": "at long wavelengths; in size"}, "values": {"electronic permittivity": 8.94, "refractive index": 2.99, "birefringence": 0.0734}, "vCPU_hours": 2.5, "longest_run": "r²SCAN+rVV10 single point with independent-particle optics (12 atoms, 60 k-points, 65 empty bands): 14 min on 4 vCPUs (Intel Xeon)"}, {"method": "r²SCAN0", "program": "dft", "structure_from": "r²SCAN0", "calculation": "the dielectric response", "qualified_as": {"refractive index": "of the electrons alone, at long wavelengths", "birefringence": "of the electrons alone, at long wavelengths; in size"}, "caution": "Some of these results are doubtful; see the notes after them.", "values": {"static permittivity": 8.84, "electronic permittivity": 6.98, "refractive index": 2.64, "birefringence": 0.521}, "details": {"static permittivity": "a mean over directions, with 6.61 along a, 10.7 across it in the plane of a and b, and 9.26 normal to that of the calculated C2/m cell", "electronic permittivity": "a mean over directions, with 5.87 along a, 7.98 across it in the plane of a and b, and 7.1 normal to that of the calculated C2/m cell", "refractive index": "a mean over directions, with 2.42 along a, 2.82 across it in the plane of a and b, and 2.66 normal to that of the calculated C2/m cell"}, "vCPU_hours": 54, "longest_run": "r²SCAN0 DFPT permittivity and Born charges with their ground state (12 atoms, 60 k-points): 33 min on 32 vCPUs (Intel Xeon)"}, {"method": "r²SCANh", "program": "dft", "structure_from": "r²SCANh", "calculation": "the dielectric response", "qualified_as": {"refractive index": "of the electrons alone, at long wavelengths", "birefringence": "of the electrons alone, at long wavelengths; in size"}, "caution": "Some of these results are doubtful; see the notes after them.", "values": {"static permittivity": 9.35, "electronic permittivity": 7.41, "refractive index": 2.72, "birefringence": 0.526}, "details": {"static permittivity": "a mean over directions, with 7.04 along a, 11.2 across it in the plane of a and b, and 9.84 normal to that of the calculated C2/m cell", "electronic permittivity": "a mean over directions, with 6.25 along a, 8.42 across it in the plane of a and b, and 7.55 normal to that of the calculated C2/m cell", "refractive index": "a mean over directions, with 2.5 along a, 2.9 across it in the plane of a and b, and 2.75 normal to that of the calculated C2/m cell"}, "vCPU_hours": 37, "longest_run": "r²SCANh DFPT Γ-point phonons with their ground state (12 atoms, 15 k-points): 29 min on 32 vCPUs (AMD EPYC)"}]}, "without_a_value": [{"methods": ["the dielectric response, on HSE06"], "why": "It ran, and gave no value of this that we count. Its report says: This tool's values are printed only as calculated, and are too unsure to count as results. The response to a field didn't converge with the k-points of our usual mesh, and a run on a finer one gave no result. "}, {"methods": ["the dielectric response, on HSE06+D3"], "why": "It ran, and gave no value of this that we count. Its report says: This tool's values are printed only as calculated, and are too unsure to count as results. The response to a field didn't converge with the k-points of our usual mesh, and a run on a finer one gave no result. "}, {"methods": ["the dielectric response, on HSEsol"], "why": "It ran, and gave no value of this that we count. Its report says: This tool's values are printed only as calculated, and are too unsure to count as results. The response to a field didn't converge with the k-points of our usual mesh, and a run on a finer one gave no result. "}, {"methods": ["the dielectric response, on LDA"], "why": "It ran, and gave no value of this that we count. Its report says: Permittivity: no result. The response to a field would need more k-points than we allow for this cell."}], "notes_on_the_results": {"notes_on_several_methods": [{"methods": ["BLYP", "revPBE", "RPBE", "B3LYP"], "note": "Its relaxation moved far from the starting structure, so its bonding may differ from the real crystal's."}, {"methods": ["BLYP", "PBE", "PBEsol", "revPBE", "RPBE", "PBE+D3", "revPBE+D3", "r²SCAN, on the structure from r²SCAN", "r²SCAN+D3"], "note": "The k-mesh may be coarse for the vibrations. It wasn't refined further, since a small error in their forces would change the static permittivity by under 4%."}, {"methods": ["BLYP", "revPBE", "RPBE", "B3LYP"], "note": "Its layers, chains or molecules are all but unbound in this functional, so its volume probably depends on where the relaxation stopped."}, {"methods": ["B3LYP", "PBE0", "r²SCAN0", "r²SCANh"], "note": "The field's k-mesh was a little too coarse. So the response is corrected by two thirds of the change that r²SCAN shows from that mesh to a converged one, since HSE06's electronic permittivity changed by about that share in our tests."}]}}